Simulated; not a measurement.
{"formula": "Cu2PdF8", "space_group": "P2_1/c", "property": "relaxed structure and formation energy", "method": {"name": "r²SCAN+U (U = 3 eV on Cu)", "program": "dft", "known_error": "On oxides, oxysalts and halides of mono- and divalent Cu in our tests, each left out of the fit of its elements' energies, it missed measured formation enthalpies by 0.02 eV per atom on average. Its competing phases and elements may have used any of our builds. Put on one zero, their energies agreed within 0.13 meV per atom in nine of ten, but about one magnetic run in fifty ended in another state."}, "notes": ["The hull is built from a list of measured and predicted phases of these elements, in the same method. Most of those were relaxed by a learned potential and then loosely by DFT, which in a few left the potential's cell as it was.", "The energies of the metals with a U, and of O₂, F₂ and Cl₂, each have a shift that is fitted to measured formation enthalpies.", "A label such as F1 counts that element's sites, in the structure's order.", "The formation energy is relative to Cu's fitted energy, fcc Pd (ferromagnetic in r²SCAN, unlike the real metal; the moments lower that metal by about 10 meV per Pd atom) and F₂'s fitted energy.", "Our list of phases has no other structure of this formula, so none was compared.", "In our tests on five chlorides and bromides, the gap in r²SCAN with a U was up to 1.5 eV too narrow. We have tested no fluoride, whose gap may be several eV too narrow.", "r²SCAN+U can choose the wrong magnetic order, or give one to a crystal that really has none.", "Where Cu is beyond divalent, the gap and the moments can be false: r²SCAN with a U gave both to LaCuO₃, whose films are paramagnetic metals (Wang et al., arXiv:2504.07369, 2025)."], "caution": "Some of these results are doubtful; see the notes after them.", "structure": {"cell": {"a": 4.859, "b": 11.745, "c": 5.265, "beta": 114.74}, "sites": [["Cu", "4e", 0.3036, 0.1701, 0.612], ["Pd", "2a", 0, 0, 0], ["F", "4e", 0.0097, 0.5904, 0.1985], ["F", "4e", 0.0708, 0.137, 0.8329], ["F", "4e", 0.5032, 0.7206, 0.11], ["F", "4e", 0.5767, 0.0244, 0.7838]], "relaxed_in": "r²SCAN+U (U = 3 eV on Cu)", "before_relaxation": {"source": "a guess, made by putting other elements into another crystal's structure, and relaxing or resizing it with learned potentials", "space_group": "P2_1/c", "cell": {"a": 4.727, "b": 10.663, "c": 6.654, "beta": 129.62}, "sites": [["Cu", "4e", 0.305, 0.1962, 0.5347], ["Pd", "2a", 0, 0, 0], ["F", "4e", 0.0332, 0.6056, 0.2733], ["F", "4e", 0.1017, 0.1458, 0.87], ["F", "4e", 0.4381, 0.7233, 0.1554], ["F", "4e", 0.4859, 0.0393, 0.7063]]}}, "values": {"formation_energy_eV_per_atom": -1.665, "energy_above_hull_meV_per_atom": 31, "band_gap_eV": 1.76, "gap_is_direct": false, "least_direct_gap_eV": 1.8, "density_g_per_cm3": 4.69, "volume_Å3_per_atom": 12.4, "magnetic_order": "antiferromagnetic", "kind_of_order_is_decided_in_this_method": true, "net_moment_μB_per_formula_unit": 0.0, "dimensions_of_bonding": 3, "is_polar": false, "nearest_neighbours_Å": {"Cu–F": 1.88, "Pd–F": 1.91}, "neighbours": {"Cu": "6 F (5 at 1.88 to 2.12 and 1 at 2.68 Å)", "Pd": "6 F (2 at 1.91 and 4 at 1.93 Å) [PdF₆ octahedron]", "F1": "1 Pd at 1.93 Å and 1 Cu at 1.95 Å (Pd–F–Cu 133°)", "F2": "1 Pd at 1.93 Å and 2 Cu at 1.97 and 2.68 Å", "F3": "2 Cu at 1.88 Å (119° apart)", "F4": "1 Pd at 1.91 Å and 1 Cu at 2.12 Å (Pd–F–Cu 134°)"}, "shortest_distances_of_other_pairs_Å": {"Cu–Cu": 3.23, "Cu–Pd": 3.55}, "lowest_mixture_of_other_formulas": [{"formula": "CuPdF6", "space_group": "P-1", "share_of_atoms": 0.727, "formation_energy_eV_per_atom": -1.627, "structure_is_by_analogy": true}, {"formula": "CuF2", "space_group": "P2_1/c", "share_of_atoms": 0.273, "formation_energy_eV_per_atom": -1.878, "structure_is_from": "the Materials Project"}], "energy_above_that_mixture_meV_per_atom": 31}, "notes_on_the_results": {"notes": ["DFT reaches this structure both by itself and after a learned potential has taken the relaxation's first steps. No distortion of lower symmetry was looked for, except any that an order of spins or orbitals brings, so the crystal may be unstable against one.", "The crystal's relaxation moved far from the starting structure.", "Through its 6 F, Cu shares edges with 2 Cu, and corners with 4 Pd. Through its 6 F, Pd shares corners with 8 Cu.", "Occupations of the d shells' natural orbitals, out of 1 for each spin, with U = 3 eV on Cu: Cu, majority 1.00, 0.99 × 3, 0.98 and minority 1.00, 0.99 × 2, 0.98, 0.22.", "The electrons with a U may settle in several states, and this is the lowest that a search found in this cell.", "The band gap is indirect, from Γ to the zone-boundary point k = (0.5, 0.5, −0.5). The least direct gap lies at a point near k = (0.23, 0, −0.47). Here k is in the reciprocal axes of the conventional cell."]}, "run_times": {"relaxation_and_ground_state": ["The learned potential PET-MAD, first guess at the structure, which DFT may not use (22 atoms): 21 s on 4 vCPUs (Intel Xeon).", "r²SCAN+U single point, 12 runs (22 atoms): from 13 s (24 k-points, light settings) to 39 s (24 k-points, spin-polarised, light settings) on 4 vCPUs (AMD EPYC), summing to 5.1 min.", "r²SCAN+U single point, 19 runs (spin-polarised): from 12 s (22 atoms, 48 k-points) to 79 s (22 atoms, 168 k-points) on 16 vCPUs (AMD EPYC), summing to 7.0 min.", "r²SCAN+U search for the lowest filling of the orbitals, 3 runs (22 atoms, spin-polarised, light settings): from 25 s (10 k-points) to 3.8 min (12 k-points) on 4 vCPUs (AMD EPYC), summing to 7.8 min.", "r²SCAN+U relaxation, 5 runs (22 atoms, spin-polarised): from 16 s (24 k-points, 2 steps) to 53 s (90 k-points, 12 steps) on 16 vCPUs (AMD EPYC), summing to 2.6 min.", "r²SCAN+U single point with band energies, 2 runs (22 atoms, 140 k-points, spin-polarised): 44 s (bands at 61 k-points) and 70 s (bands at 162 k-points) on 16 vCPUs (AMD EPYC).", "Together these used 4.0 vCPU-hours."]}}